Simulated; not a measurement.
{"property": "hyperfine couplings of a paramagnetic defect, as ESR and ENDOR would see them", "host": "rock-salt MgO", "formula": "MgO", "defect": "Mn on a site of Mg", "symbol": "Mn_Mg", "charge": 1, "spin_S": "2", "method": "Every coupling is calculated by DFT, and not measured, in the plane-wave PAW program VASP 6.6.1 (a patched build), with the tensors as in Szász, Hornos, Marsman and Gali (Phys. Rev. B 88, 075202). Each is under its method's name: the screened hybrid HSE06; DD-PBE0, an unscreened hybrid with a share of 1/ε∞ = 0.333 of exact exchange (with ε∞ from r²SCAN in our DFT code); the meta-GGA r²SCAN; or the GGA PBEsol. With less exact exchange a trapped carrier tends to spread further. The cell has 160 sites, on r²SCAN's lattice from our DFT code, with the Γ point alone, a cutoff of 405 eV and the PAW files Mg_pv, Mn_pv and O. The starting structure and the spin came from an earlier search over sites, shapes and spins, in r²SCAN and HSE06 in our DFT code. HSE06 relaxed it at that spin, aiming at forces under 0.05 eV/Å. Each method was then made self-consistent at that one structure and spin, from HSE06's orbitals. The contact term includes VASP's perturbative term for the core's polarisation at Mn and O, which VASP finds with a GGA's potential in every method. It leaves out the frozen core's polarisation at Mg. No zero-field splitting is given, since this method can't give one for spins on heavier atoms or on separate anions. The calculation is scalar-relativistic, with no spin–orbit coupling, and so has no g shift and no orbital term. It has no vibrations either. Nuclear spins, moments and abundances are from EasySpin's table, after Stone (IAEA INDC(NDS)-0658 and 0650).", "lab_check": "For transition-metal guests' own nuclei, the method missed its check against 28 measured couplings: HSE06's median error in a coupling's size was 39%, with 8 within 30%. DD-PBE0's was 39%, r²SCAN's 51% and PBEsol's 48%. Even the 16 d³ and d⁵ ions of V to Fe, which have little orbital moment, were all too small in size in HSE06, by 30 to 57%. The 5 d⁷ and d⁸ ions of Co, Ni and Cu, whose orbital term is left out, were all too large, by 15 to 216%. For nuclei other than transition-metal guests' own, the method passed its check against 73 measured couplings of 45 centres: HSE06's median error in a coupling's size was 7%, with 65 within 30%. DD-PBE0's was 7%, r²SCAN's 10% and PBEsol's 19%. HSE06's median error in 16 measured quadrupole couplings' sizes was 8%, and 58 of 71 centres had the point group of their source's model. Signs weren't checked, and many of the measured values were read from abstracts or from others' tables. Another 8 measured centres have no finished calculation.", "known_error": "In tests in HSE06 on a few centres, the largest coupling of the atom with the most spin changed by up to 7% in a cell twice as large (5 centres, in SiC, AlN, Si₃N₄ and HfO₂), by up to 3% with a higher cutoff and finer grids (9 centres), and by under 1% when relaxed further (10). In the first two of those tests, weaker couplings changed by up to 11% and 6%. All of those were at the Γ point. For five more centres in smaller cells of InGaZnO₄, In₂O₃ and ZnO, three of them at a mean-value point, the higher cutoff and finer grids changed none by over 4%. In narrower gaps the spin reaches further, and the errors are larger: for Se⁺ in Si, in PBEsol, 512 sites on a mesh changed the nearest Si's coupling by about 20%, and a weaker one by over a factor of two. Each PAW file was tested on a few small radicals or free ions, against all-electron X2C in PySCF in the same functional, with the coupling's operator by our own code. Each isotope below has VASP's error in a for the worst test with s-like spin, and for the worst with pure p or d spin, whose a comes from polarisation alone, where there was such a test. Those errors are percentages of the all-electron HSE06 value, and a positive one lies on the side away from zero. With p or d spin, much of r²SCAN's and PBEsol's difference from HSE06 in a is this error in the core's treatment, so b and the atoms' spins compare the functionals more fairly. The field gradients weren't tested in that way. Quadrupole couplings of B, Zn, Ga, Ge and In may be somewhat off. Searching 47 defects again, with three times the random moves, found a state that was over 0.1 eV lower at 5 of their 154 stable charges (3%), all in oxides.", "definitions": "Couplings are for H = S·A·I, with the state's whole spin S, and include the sign of the isotope's magnetic moment. The isotropic part a is the contact term. The axial part b is half of the dipolar principal value of largest size, so an axial tensor has a + 2b along its axis and a − b across it. At g = 2, 28.0 MHz splits a line by 1 mT. Vzz is the electric field gradient's principal value of largest size, and η is |Vxx − Vyy|/|Vzz|. In the methods other than HSE06, b and Vzz are from the principal values whose axes lie nearest to HSE06's. An atom's spin is the net spin, in electrons, of all the space that is nearer to it than to any other atom, so a vacancy's is shared among its neighbours. The parts by angular momentum are those within its PAW sphere, which misses much of a diffuse orbital and can take in some of a neighbour's. Places are in Å from the defect's middle. They and the axes are in the Cartesian frame of the primitive cell below. A small v is a vacancy.", "notes": ["Spin lies in the d shell of Mn. Except in high-spin d⁵ and octahedral d³, the missing orbital term can change its couplings by up to a factor of three, or even their sign."], "structure_in_HSE06": {"in_words": "One Mn lies on a 6-fold site of Mg, with 6 O at 1.98 to 2.17 Å.", "atoms_as_element_x_y_z_spin": ["Mn 0.00 0.00 0.00 3.77", "O 1.98 0.00 0.00 0.01", "O -1.98 0.00 0.00 0.01", "O 0.00 1.98 0.00 0.01", "O 0.00 -1.98 0.00 0.01", "O 0.00 0.00 -2.16 0.08", "O 0.00 0.00 2.17 0.08"]}, "spin_on_all_atoms_by_element": {"HSE06": {"Mg": 0.01, "Mn": 3.77, "O": 0.22}, "DD-PBE0": {"Mg": 0.01, "Mn": 3.79, "O": 0.2}, "r²SCAN": {"Mg": 0.02, "Mn": 3.71, "O": 0.27}, "PBEsol": {"Mg": 0.03, "Mn": 3.59, "O": 0.37}}, "isotopes": {"⁵⁵Mn": {"I": "5/2", "γ/2π_MHz/T": 10.529, "Q_barn": 0.33, "natural_abundance_percent": 100.0, "tests_on_radicals": {"with pure d spin": {"all_electron_a_in_HSE06_MHz": -291, "VASP's_error_percent": {"HSE06": -9, "r²SCAN": 13, "PBEsol": 0}}}}, "¹⁷O": {"I": "5/2", "γ/2π_MHz/T": -5.774, "Q_barn": -0.0256, "natural_abundance_percent": 0.038, "tests_on_radicals": {"with s-like spin": {"all_electron_a_in_HSE06_MHz": -275, "VASP's_error_percent": {"HSE06": 3, "r²SCAN": 15, "PBEsol": 6}}, "with pure p spin": {"all_electron_a_in_HSE06_MHz": -58.8, "VASP's_error_percent": {"HSE06": 5, "r²SCAN": 69, "PBEsol": 19}}, "VASP's_error_in_b_in_HSE06_percent": 2}}, "²⁵Mg": {"I": "5/2", "γ/2π_MHz/T": -2.608, "Q_barn": 0.199, "natural_abundance_percent": 10.0, "tests_on_radicals": {"with s-like spin": {"all_electron_a_in_HSE06_MHz": -177, "VASP's_error_percent": {"HSE06": 0, "r²SCAN": -6, "PBEsol": 0}}, "VASP's_error_in_b_in_HSE06_percent": 1}}}, "about_the_shells": "No symmetry was imposed on the runs. The approximate point group has those of the crystal's operations that keep the nearby atoms within 0.07 Å (0.2 Å in a flexible network, if its bonds match), and the main spins and their couplings within 15%, in HSE06 or on a mesh if one was run. Spins and tensors are averaged over it, since the supercell and its k-point often have less symmetry than the defect. Where they split like nuclei by more than that, the group found is too low. A shell is the nuclei of one element that lie about as far from the defect's middle and whose principal values match within about 5% of the largest, by symmetry or by chance. Its values are their mean, and its place, neighbours and axis are those of one of them. Only the defect's own atoms, those with the most spin and the most strongly coupled are given, and none that lies nearly as close to the defect's image in the next cell. The values are for one frozen structure, whose spin can be gathered on fewer atoms than ESR finds. A real centre that hops or tunnels between like distortions shows their average, and one on another of the host's sites may differ.", "approximate_point_group": "D4h", "shells": [{"nucleus": "⁵⁵Mn", "count": 1, "role": "the defect's own and the one with the most spin in HSE06", "place_Å": "0.00 0.00 0.00", "neighbours": "6 O at 1.98 to 2.17 Å", "spin_on_each_atom": {"HSE06": 3.765, "DD-PBE0": 3.795, "r²SCAN": 3.713, "PBEsol": 3.594}, "spin_in_its_sphere_in_HSE06": {"s": 0.022, "p": 0.027, "d": 3.701}, "isotropic_a_MHz": {"HSE06": -127, "DD-PBE0": -133, "r²SCAN": -103, "PBEsol": -111}, "core's_part_of_a_in_HSE06_MHz": -242, "axial_b_MHz": {"HSE06": 31.7, "DD-PBE0": 32.4, "r²SCAN": 30.3, "PBEsol": 30.0}, "principal_values_in_HSE06_MHz": [-158, -158, -63.3], "axis_of_b_in_HSE06": "0.00 0.00 1.00", "quadrupole_coupling_eQVzz/h_MHz": {"HSE06": -58.6, "DD-PBE0": -61.5, "r²SCAN": -52.8, "PBEsol": -51.9}, "η_in_HSE06": 0.0}, {"nucleus": "¹⁷O", "count": 2, "place_Å": "0.00 0.00 -2.16", "from_the_nearest_atom_with_the_most_spin_Å": 2.16, "neighbours": "5 Mg at 2.08 to 2.10 Å and 1 Mn at 2.16 Å", "spin_on_each_atom": {"HSE06": 0.081, "DD-PBE0": 0.077, "r²SCAN": 0.09, "PBEsol": 0.101}, "spin_in_its_sphere_in_HSE06": {"s": 0.006, "p": 0.06}, "isotropic_a_MHz": {"HSE06": -13.4, "DD-PBE0": -13.3, "r²SCAN": -16.0, "PBEsol": -14.2}, "core's_part_of_a_in_HSE06_MHz": 2.46, "axial_b_MHz": {"HSE06": -2.55, "DD-PBE0": -2.52, "r²SCAN": -2.71, "PBEsol": -2.62}, "principal_values_in_HSE06_MHz": [-18.5, -10.9, -10.9], "axis_of_b_in_HSE06": "0.00 0.00 1.00", "quadrupole_coupling_eQVzz/h_MHz": {"HSE06": -0.58, "DD-PBE0": -0.57, "r²SCAN": -0.6, "PBEsol": -0.66}, "η_in_HSE06": 0.0}, {"nucleus": "¹⁷O", "count": 4, "place_Å": "1.98 0.00 0.00", "from_the_nearest_atom_with_the_most_spin_Å": 1.98, "neighbours": "1 Mn at 1.98 Å and 5 Mg at 2.12 to 2.26 Å", "spin_on_each_atom": {"HSE06": 0.013, "DD-PBE0": 0.01, "r²SCAN": 0.02, "PBEsol": 0.037}, "spin_in_its_sphere_in_HSE06": {"p": -0.002}, "isotropic_a_MHz": {"HSE06": -1.57, "DD-PBE0": -1.29, "r²SCAN": -3.0, "PBEsol": -1.93}, "core's_part_of_a_in_HSE06_MHz": 0.03, "axial_b_MHz": {"HSE06": 1.52, "DD-PBE0": 1.5, "r²SCAN": 1.49, "PBEsol": 1.4}, "principal_values_in_HSE06_MHz": [-3.37, -2.81, 1.47], "axis_of_b_in_HSE06": "1.00 0.00 0.00", "quadrupole_coupling_eQVzz/h_MHz": {"HSE06": -2.96, "DD-PBE0": -2.94, "r²SCAN": -2.99, "PBEsol": -2.87}, "η_in_HSE06": 0.12}, {"nucleus": "²⁵Mg", "count": 2, "place_Å": "0.00 0.00 -4.24", "from_the_nearest_atom_with_the_most_spin_Å": 4.24, "neighbours": "6 O at 2.07 to 2.11 Å", "spin_on_each_atom": {"HSE06": 0.005, "DD-PBE0": 0.004, "r²SCAN": 0.006, "PBEsol": 0.007}, "spin_in_its_sphere_in_HSE06": {"s": 0.001, "p": 0.001, "d": 0.001}, "isotropic_a_MHz": {"HSE06": -0.57, "DD-PBE0": -0.51, "r²SCAN": -0.68, "PBEsol": -0.88}, "axial_b_MHz": {"HSE06": -0.11, "DD-PBE0": -0.11, "r²SCAN": -0.12, "PBEsol": -0.12}, "principal_values_in_HSE06_MHz": [-0.8, -0.46, -0.46], "axis_of_b_in_HSE06": "0.00 0.00 1.00", "quadrupole_coupling_eQVzz/h_MHz": {"HSE06": -1.81, "DD-PBE0": -1.79, "r²SCAN": -1.94, "PBEsol": -1.73}, "η_in_HSE06": 0.0}, {"nucleus": "²⁵Mg", "count": 4, "place_Å": "-2.12 -2.11 0.00", "from_the_nearest_atom_with_the_most_spin_Å": 2.99, "neighbours": "6 O at 2.07 to 2.12 Å", "spin_on_each_atom": {"HSE06": 0.001, "DD-PBE0": 0.001, "r²SCAN": 0.002, "PBEsol": 0.003}, "spin_in_its_sphere_in_HSE06": {"s": 0.001}, "isotropic_a_MHz": {"HSE06": -0.32, "DD-PBE0": -0.28, "r²SCAN": -0.35, "PBEsol": -0.47}, "axial_b_MHz": {"HSE06": -0.18, "DD-PBE0": -0.18, "r²SCAN": -0.18, "PBEsol": -0.18}, "principal_values_in_HSE06_MHz": [-0.68, -0.14, -0.13], "axis_of_b_in_HSE06": "0.71 0.71 0.00", "quadrupole_coupling_eQVzz/h_MHz": {"HSE06": 1.17, "DD-PBE0": 1.17, "r²SCAN": 1.12, "PBEsol": 1.06}, "η_in_HSE06": 0.6}], "agreement_between_methods": {"about": "Each is against HSE06. The overlap is 1 − Σ|s − s′|/Σ(|s| + |s′|) over all atoms, and is 1 where their spins are the same. The counts and the mean are over the shells above that have a principal value of 5 MHz or more in HSE06, and the mean is of the changes' sizes, in the principal value whose axis lies nearest to that of HSE06's largest.", "DD-PBE0": {"overlap_of_the_atoms'_spins": 0.99, "shells_with_the_same_sign_of_a": "2 of 2", "same_strongest_shell": true, "mean_change_in_the_largest_principal_value_percent": 3}, "r²SCAN": {"overlap_of_the_atoms'_spins": 0.99, "shells_with_the_same_sign_of_a": "2 of 2", "same_strongest_shell": true, "mean_change_in_the_largest_principal_value_percent": 16}, "PBEsol": {"overlap_of_the_atoms'_spins": 0.96, "shells_with_the_same_sign_of_a": "2 of 2", "same_strongest_shell": true, "mean_change_in_the_largest_principal_value_percent": 8}}, "host_crystal": {"space_group": "Fm-3m", "primitive_cell_Å": ["2.1019 -2.1019 0.0000", "-2.1019 0.0000 -2.1019", "2.1019 2.1019 0.0000"], "supercell_matrix": [[1, 4, 5], [-1, -2, 3], [3, -2, -1]], "nearest_image_Å": 12.6}, "run_times": ["a rough start in PBEsol or PBEsol+U, an HSE06 relaxation, and the couplings in HSE06 and then in the three other methods, in VASP (160 atoms): 5,286 s on 16 vCPUs (AMD EPYC)."]}